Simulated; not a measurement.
{"formula": "NiMnF6", "space_group": "R-3", "property": "refractive index and optical absorption", "method": {"name": "r²SCAN+U by independent particles, moved to HSE06's gap, without excitons, local fields, phonons or spin–orbit coupling", "program": "dft", "known_error": "We have no test on magnets, and in our tests on 54 other crystals with direct gaps over 1.2 eV, it missed the refractive index measured below the gap by 3% on average."}, "notes": ["In a magnet one shift for all transitions is crude, and those within an ion's own shell, which colour many such crystals, are missing.", "The onsets share the error of HSE06's gap. In our tests on 44 magnetic insulators of 3d metals, HSE06 missed the measured gap, mostly an edge of absorption, by 0.7 eV on average, and was usually too wide.", "Coordinates of k are in the reciprocal axes of the conventional cell.", "The remaining notes are on the crystal's structure and ground state.", "In our tests on five chlorides and bromides, the gap in r²SCAN with a U was up to 1.5 eV too narrow. We have tested no fluoride, whose gap may be several eV too narrow.", "r²SCAN+U can choose the wrong magnetic order, or give one to a crystal that really has none."], "values": {"refractive_index_at_long_wavelengths": 1.74, "electronic_permittivity": 3.03, "refractive_index_at_589_nm": 1.79, "refractive_index_at_589_nm_by_polarisation": {"across c": 1.78, "along c": 1.81}, "birefringence_at_long_wavelengths": 0.021, "birefringence_at_589_nm": 0.025, "abbe_number": 19, "onset_of_direct_absorption_at_1_per_μm_eV": 4.35, "onset_above_band_gap_eV": 0.68, "onset_of_direct_absorption_at_10_per_μm_eV": 4.45, "direct_absorption_at_589_nm_per_μm": 0, "efficiency_of_an_ideal_solar_cell_0.5_μm_thick_by_direct_absorption_percent": 0.0}, "structure": {"cell": {"a": 4.905, "c": 13.206}, "sites": [["Ni", "3a", 0, 0, 0], ["Mn", "3b", 0, 0, 0.5], ["F", "18f", 0.0185, 0.3796, 0.2462]], "relaxed_in": "r²SCAN+U (U = 2.4 eV on Ni and 1.7 eV on Mn)", "starting_structure": "a calculated one from the Materials Cloud three-dimensional crystals database, as copied in the data set Massive Atomic Diversity"}, "ground_state": {"method": "r²SCAN+U", "program": "dft", "energy_above_hull_meV_per_atom": 0, "magnetic_order": "ferromagnetic"}, "notes_on_the_results": {"notes": ["Every transition is moved up by 1.30 eV, which makes the least direct gap 4.30 eV, as in HSE06. The band gap in HSE06 is 3.68 eV, and without a phonon or the flip of a spin nothing is absorbed between the two.", "The transition across r²SCAN+U's least direct gap, at the zone-boundary point k = (0, 0.5, 1), is forbidden or nearly so: its Kane energy 2|p|²/m is under 0.01 eV. No transition at that point up to 3.0 eV higher has a mean Kane energy of 1 eV.", "Up to 11 eV, the mean ε₂, smoothed, has 7 peaks, of which the lowest in energy and the most prominent are 4.9 at 4.6 eV, 2.9 at 5.4 eV, 3.1 at 6.7 eV and 2.7 at 9.5 eV."]}, "run_times": {"this_property": ["HSE06 single point with band energies (8 atoms, 98 k-points, bands at 3 k-points, spin-polarised): 50 s on 16 vCPUs (Intel Xeon).", "r²SCAN+U single point with independent-particle optics, 2 runs (8 atoms, 8×8×8 k-mesh, spin-polarised): 65 s (1 k-point for the optics, 23 empty bands) and 12 min (32 empty bands) on 4 vCPUs (Intel Xeon).", "Together these used 67 vCPU-minutes."]}}